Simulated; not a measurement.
{"formula": "Tl2UGeS4", "space_group": "P2/m", "property": "Bader charges", "method": {"name": "r²SCAN+rVV10, with Bader's analysis of the density", "program": "our DFT code", "known_error": "In our tests on over 100 crystals, our DFT code's and VASP's mean charges of an element differed by 0.01 e in the median, and by about 0.3 e at most, in perchlorates, where our DFT code's match a calculation with all the electrons."}, "notes": ["Sites are numbered by element in the order of the structure's list, and are given only where an element's atoms differ by 0.05 e or more.", "A Bader charge is not an oxidation state: in a salt it's usually smaller, and in an alloy it also counts how the atoms share the space.", "Our own script averages the atoms' charges, and gives any maximum of the density on a bond between two like atoms of a non-metal or metalloid to those atoms.", "The values leave out spin–orbit coupling.", "The remaining notes are on the crystal's structure and ground state.", "A partly filled 5f shell has several states in r²SCAN, and a calculation can end in one that is up to 0.1 eV per atom above the lowest, with another gap and another ranking of the magnetic orders.", "The ground state's moments on uranium are the spins alone, without the orbital moments that spin–orbit coupling brings. The real moments on uranium, and their order, may be quite different, or they may vanish.", "r²SCAN puts the filled 5f levels of uranium too high and the empty ones too low, so the real gap may be much wider than r²SCAN's. The ground state leaves out spin–orbit coupling, which may narrow or close its gap.", "r²SCAN+rVV10 can choose the wrong magnetic order, or give one to a crystal that really has none."], "caution": "The crystal's structure or ground state is in some doubt; see the notes after the results.", "values": {"mean_charges_e": {"Tl": 0.59, "U": 2.06, "Ge": 0.92, "S": -1.04}, "charges_of_unlike_sites_e": {"S1": -1.08, "S2": -1.0}, "mean_basin_volumes_Å3": {"Tl": 29.4, "U": 19.8, "Ge": 17.2, "S": 26.7}}, "structure": {"cell": {"a": 6.888, "b": 4.029, "c": 7.647, "beta": 107.22}, "sites": [["Tl", "1a", 0, 0, 0], ["Tl", "1e", 0.5, 0.5, 0], ["U", "1f", 0, 0.5, 0.5], ["Ge", "1g", 0.5, 0, 0.5], ["S", "2m", 0.2327, 0, 0.6979], ["S", "2n", 0.2617, 0.5, 0.3053]], "relaxed_in": "r²SCAN+rVV10", "starting_structure": "a calculated one from the Alexandria database"}, "ground_state": {"method": "r²SCAN+rVV10", "program": "our DFT code", "energy_above_hull_meV_per_atom": 58, "magnetic_order": "antiferromagnetic", "kind_of_order_is_decided_in_this_method": false}, "notes_on_the_results": {"notes": ["The remaining notes are on the crystal's structure and ground state.", "The magnetic order is undecided, since the lowest states are too close to rank with confidence.", "The gap depends on the order: in r²SCAN+rVV10 and on the same k-points, another state, with a net moment of 2.0 μB per formula unit, has a gap that is 0.06 eV narrower."]}, "run_times": {"this_property": ["Our DFT code, r²SCAN+rVV10 single point with Bader charges (16 atoms, 100 k-points, spin-polarised): 56 s on 16 vCPUs (Intel Xeon)."]}}